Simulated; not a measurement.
{"formula": "CrAmS3", "space_group": "Pnma", "property": "plasma frequency and Fermi velocity", "method": {"name": "r²SCAN", "program": "The DFT code and BoltzTraP2 26.3.1", "known_error": "In our tests on 28 metals, its plasma frequencies missed the measured ones by 13% in the median and were mostly too high, most of all in the magnets Fe and FeSn, at 1.7 and 2.6 times the measured."}, "notes": ["BoltzTraP2 interpolated the bands from 652 irreducible k-points. The sums over the Fermi surface are at 300 K, without spin–orbit coupling. The plasma frequency is Drude's, unscreened. All electrons are taken to have one mean free path λ, which isn't calculated. Correlations that make electrons heavier are left out.", "In reality an actinide's 5f bands are much changed by spin–orbit coupling and by correlation, which are left out, so these figures are only a rough guide wherever those bands reach the Fermi level.", "These are the figures of the magnetic order that is given, and can change much with that order.", "The remaining notes are on the crystal's structure and ground state.", "Nearly all the compounds of Am from which the hull is built are copies of like elements' compounds, so a missing competing phase is likelier than usual.", "A partly filled 5f shell has several states in r²SCAN, and a calculation can end in one that is up to 0.1 eV per atom above the lowest, with another gap and another ranking of the magnetic orders. In our tests against measurement, r²SCAN bound trivalent americium too weakly, by about 0.8 eV for each Am atom, and tetravalent by 0.4. So it can make americium divalent where it really isn't.", "The ground state's moments on americium are the spins alone, without the orbital moments that spin–orbit coupling brings. In trivalent americium, the usual kind, the orbital moment cancels the spin, so americium may really have no moment.", "r²SCAN puts the filled 5f levels of americium too high and the empty ones too low, which can close a gap, and then makes its magnetic order unreliable.", "Without a U, r²SCAN can turn an insulating sulfide or selenide with moments into a metal, as r²SCAN did GaV₄S₈ in our tests, though most such metals had no gap in HSE06 either.", "r²SCAN can give a metal moments that are too large, or that the real one lacks, and can choose the wrong order."], "caution": "The crystal's structure or ground state is in some doubt; see the notes after the results.", "values": {"plasma_frequency_eV": 1.0, "rms_fermi_velocity_1e5_m_per_s": 0.94, "resistivity_times_mean_free_path_1e-16_ohm_m2": 53.0, "lowest_plasma_frequency_eV": 0.69, "highest_plasma_frequency_eV": 1.29, "resistivity_times_mean_free_path_along_best_axis_1e-16_ohm_m2": 35.2, "resistivity_times_mean_free_path_along_worst_axis_1e-16_ohm_m2": 92.1, "spin_polarisation_of_current_percent": 71}, "structure": {"cell": {"a": 7.766, "b": 3.735, "c": 13.061}, "sites": [["Cr", "4c", 0.1623, 0.25, 0.0532], ["Am", "4c", 0.4129, 0.25, 0.8269], ["S", "4c", 0.015, 0.25, 0.8936], ["S", "4c", 0.1589, 0.25, 0.4953], ["S", "4c", 0.3045, 0.25, 0.213]], "relaxed_in": "r²SCAN", "starting_structure": "a guess, made by putting other elements into another crystal's structure, with its cell estimated from like compounds, by learned potentials and a fit to DFT's volumes"}, "ground_state": {"method": "r²SCAN", "program": "dft", "energy_above_hull_meV_per_atom": 13, "magnetic_order": "ferromagnetic", "kind_of_order_is_decided_in_this_method": false}, "notes_on_the_results": {"notes": ["The plasma frequency is 1.29 eV along b, 0.93 along a and 0.69 along c, with a root mean square of 1.00.", "The resistivity times λ is 35.2 × 10⁻¹⁶ Ω m² along b, 57.5 along a and 92.1 along c, with a harmonic mean of 53.0.", "The mean plasma frequency is 0.93 eV for the majority spin and 0.38 eV for the minority spin, which add in squares. In these sums the two spins have 0.80 and 0.01 states per eV and atom, with root-mean-square velocities of 0.88 and 2.87 × 10⁵ m/s. With one relaxation time, the current's spin polarisation is 71%, in favour of the majority spin.", "The remaining notes are on the crystal's structure and ground state.", "The magnetic order is undecided, since the lowest states are too close to rank with confidence."]}, "run_times": {"this_property": ["r²SCAN single point with band energies, 12 runs (20 atoms, 240 k-points, spin-polarised): from 2.3 min (bands at 48 k-points) to 6.1 min (bands at 258 k-points) on 16 vCPUs (Intel Xeon), summing to 46 min.", "BoltzTraP2, band interpolation and Boltzmann transport, 4 runs (20 atoms): from 7 s (23 bands, 48 irreducible k-points) to 11 s (23 bands, 652 irreducible k-points) on 4 vCPUs (AMD EPYC), summing to 33 s.", "Together these used 12 vCPU-hours."]}}